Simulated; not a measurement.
{"formula": "PrPdHg", "space_group": "P-62m", "property": "optical response and colour of a metal", "method": {"name": "r²SCAN", "program": "our DFT code", "known_error": "In our tests on 21 metals, its reflectance near 633 nm missed the measured one by 4 percentage points in the median, but by 19 to 28 in copper, TiN and AuAl₂, and in an earlier test by 38 in VN."}, "notes": ["The spectrum is that of independent particles, without local fields or spin–orbit coupling. The free electrons' damping isn't calculated, but taken as 0.1 eV. The transitions between bands are smeared by 0.1 eV, and their lifetimes, which would smooth peaks and dips, are left out.", "A reflectance is a flat surface's at normal incidence, and the colour is that of its mirror reflection in daylight. They and ε are means over polarisations. The film is free-standing and has that mean ε, and the sunlight is AM1.5G. The sphere is far smaller than the wavelength, and a value for a range is a mean over photon energy. The dip is the lowest clear local minimum from 390 to 750 nm, and its place is only rough.", "The 4f electrons of Pr are held in the core, so every transition from or to them is missing.", "The lowest plasmon is taken as the first energy at which ε₁ rises through zero with an ε₂ under 2, or under 5 if that zero is sharp. The strongest peak of energy loss can lie far higher.", "The remaining notes are on the crystal's structure and ground state.", "Pr is calculated as trivalent, with its 4f electrons held in the core, so their moment and levels are left out. Its PAW file is pslibrary's, regenerated with an added f projector that was set by agreement with VASP.", "The ground state's values with spin–orbit coupling are our DFT code's without it, plus the changes that VASP finds in r²SCAN, since our DFT code can't add it with our PAW files that hold 4f electrons in the core."], "values": {"unscreened_plasma_energy_of_free_electrons_eV": 3.48, "least_unscreened_plasma_energy_over_polarisations_eV": 2.99, "polarisation_of_plasmon_and_onset": "along c", "lowest_plasmon_eV": 7.02, "interband_onset_eV": null, "reflectance_percent": {"450 nm": 45, "550 nm": 51, "633 nm": 51, "650 nm": 52}, "permittivity_at_633_nm": {"ε1": -1.4, "ε2": 16}, "dip_in_reflectance": {"wavelength_nm": 480, "reflectance_percent": 43}, "interband_ε2": {"0.5 eV": 91, "0.75 eV": 58, "1 eV": 33, "1.25 eV": 20, "1.5 eV": 16, "2 eV": 15, "3 eV": 14, "5 eV": 5.7}, "plasmonic_quality_−ε1/ε2_at_633_nm": 0.09, "colour_CIELAB": {"L*": 76, "a*": 1, "b*": 5, "C*": 5}, "sunlight_absorbed_by_an_opaque_piece_percent": 41, "daylight_through_a_10_nm_film_percent": 31, "width_of_hyperbolic_range_eV": 0.0, "absorption_of_a_small_sphere_in_water_um2_per_um3": {"400 to 700 nm": 18, "700 to 1350 nm": 6.9}, "mean_interband_ε2_from_800_to_2500_nm": 40}, "structure": {"cell": {"a": 7.792, "c": 3.964}, "sites": [["Pr", "3f", 0.3997, 0, 0], ["Pd", "1a", 0, 0, 0], ["Pd", "2d", "1/3", "2/3", 0.5], ["Hg", "3g", 0.7377, 0, 0.5]], "relaxed_in": "r²SCAN", "starting_structure": "a calculated one from the Materials Project"}, "ground_state": {"method": "r²SCAN", "program": "our DFT code", "energy_above_hull_meV_per_atom": 0, "magnetic_order_without_4f_moments": "none"}, "notes_on_the_results": {"notes": ["The free electrons' plasma energy is 3.48 eV (3.0 across c and 4.3 along c). The plasmon is given for light polarised along c, where the crystal conducts best. That polarisation's ε₁ first rises through zero at 2.26 eV, but with an ε₂ of 11 that is too damped to count as a plasmon. The lowest zero that is sharp, or has little loss, is the plasmon at 7.02 eV. By axis, the lowest plasmons are: none under 8 eV (a zero at 1.66 eV is too damped) across c and 7.02 eV (a zero at 2.26 eV is too damped) along c.", "Up to 8 eV, the mean ε₂ of the transitions between bands has a local peak of 14 at 2.9 eV. For light polarised along c, the ε₂ of the transitions between bands is already over 1 at 0.3 eV, the lowest energy that is looked at, so no onset is given. A clear window, in which it stays under 1 just above the plasmon, is looked for only where the plasmon lies under 5 eV.", "At 633 nm, depending on the polarisation, it reflects 53% across c and 48% along c, a contrast of 5 points.", "The absorption of a small sphere of it in water has no strong, clear peak between 0.5 and 5 eV, but rises to 83 μm² per μm³ by 5 eV. The sphere's plasmon needs ε₁ near −3.5 and a small ε₂.", "From 7.02 eV to 7.30 eV, ε₁ is negative for one polarisation and positive for another, and that is the widest of several such stretches. But to count as hyperbolic it has to be larger in size than ε₂ in both, and no such range is 0.05 eV wide. Within that stretch it comes nearest at 7.12 eV, where ε is −1.5 + 3.6i across c and 0.28 + 3.3i along c."]}, "run_times": {"this_property": ["Our DFT code, r²SCAN single point with independent-particle optics (9 atoms, 396 k-points, 89 empty bands): 58 min on 4 vCPUs (AMD EPYC)."]}}